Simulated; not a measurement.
{"formula": "Y2CdGe2", "space_group": "P4/mbm", "property": "optical response and colour of a metal", "method": {"name": "r²SCAN", "program": "dft", "known_error": "In our tests on 21 metals, its reflectance near 633 nm missed the measured one by 4 percentage points in the median, but by 19 to 28 in copper, TiN and AuAl₂, and in an earlier test by 38 in VN."}, "notes": ["The spectrum is that of independent particles, without local fields or spin–orbit coupling. The free electrons' damping isn't calculated, but taken as 0.1 eV. The transitions between bands are smeared by 0.1 eV, and their lifetimes, which would smooth peaks and dips, are left out.", "A reflectance is a flat surface's at normal incidence, and the colour is that of its mirror reflection in daylight. They and ε are means over polarisations. The film is free-standing and has that mean ε, and the sunlight is AM1.5G. The sphere is far smaller than the wavelength, and a value for a range is a mean over photon energy. The dip is the lowest clear local minimum from 390 to 750 nm, and its place is only rough.", "The lowest plasmon is taken as the first energy at which ε₁ rises through zero with an ε₂ under 2, or under 5 if that zero is sharp. The strongest peak of energy loss can lie far higher. Over 8 eV ε₁ often grazes zero, so the plasmon can be many eV wide, and another zero could have counted. Its energy hasn't been tested against measurement."], "values": {"unscreened_plasma_energy_of_free_electrons_eV": 2.93, "least_unscreened_plasma_energy_over_polarisations_eV": 2.7, "polarisation_of_plasmon_and_onset": "along c", "lowest_plasmon_eV": 14.57, "interband_onset_eV": null, "reflectance_percent": {"450 nm": 50, "550 nm": 50, "633 nm": 48, "650 nm": 47}, "permittivity_at_633_nm": {"ε1": 13, "ε2": 19}, "dip_in_reflectance": {"wavelength_nm": 700, "reflectance_percent": 44}, "interband_ε2": {"0.5 eV": 23, "0.75 eV": 20, "1 eV": 19, "1.25 eV": 20, "1.5 eV": 19, "2 eV": 20, "3 eV": 20, "5 eV": 7.8}, "colour_CIELAB": {"L*": 76, "a*": -1, "b*": 0, "C*": 1}, "sunlight_absorbed_by_an_opaque_piece_percent": 51, "daylight_through_a_10_nm_film_percent": 21, "width_of_hyperbolic_range_eV": 0.0, "absorption_of_a_small_sphere_in_water_um2_per_um3": {"400 to 700 nm": 11, "700 to 1350 nm": 5.0}, "mean_interband_ε2_from_800_to_2500_nm": 20}, "structure": {"cell": {"a": 7.296, "c": 4.198}, "sites": [["Y", "4g", 0.1789, 0.6789, 0], ["Cd", "2b", 0, 0, 0.5], ["Ge", "4h", 0.379, 0.879, 0.5]], "relaxed_in": "r²SCAN", "starting_structure": "a calculated one from the Materials Project"}, "ground_state": {"method": "r²SCAN", "program": "dft", "energy_above_hull_meV_per_atom": 0, "magnetic_order": "none"}, "notes_on_the_results": {"notes": ["The free electrons' plasma energy is 2.93 eV (2.7 across c and 3.4 along c). The plasmon is given for light polarised along c, where the crystal conducts best. That polarisation's ε₁ first rises through zero at 0.87 eV, but with an ε₂ of 12 that is too damped to count as a plasmon. The lowest zero that is sharp, or has little loss, is the plasmon at 14.57 eV.", "Up to 8 eV, the mean ε₂ of the transitions between bands has a local peak of 21 at 2.2 eV. For light polarised along c, the ε₂ of the transitions between bands is already over 1 at 0.3 eV, the lowest energy that is looked at, so no onset is given. A clear window, in which it stays under 1 just above the plasmon, is looked for only where the plasmon lies under 5 eV.", "The absorption of a small sphere of it in water has no strong, clear peak between 0.5 and 5 eV, but rises to 70 μm² per μm³ by 5 eV. The sphere's plasmon needs ε₁ near −3.5 and a small ε₂.", "From 2.99 eV to 4.61 eV, ε₁ is negative for one polarisation and positive for another, and that is the widest of several such stretches. But to count as hyperbolic it has to be larger in size than ε₂ in both, and no such range is 0.05 eV wide. Within that stretch it comes nearest at 3.90 eV, where ε is −6.2 + 14i across c and 4.9 + 11i along c."]}, "run_times": {"this_property": ["r²SCAN single point with independent-particle optics (10 atoms, 252 k-points, 84 empty bands): 58 min on 4 vCPUs (AMD EPYC)."]}}